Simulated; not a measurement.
{"formula": "Cu3Al", "space_group": "P4/mmm", "property": "optical response and colour of a metal", "method": {"name": "r²SCAN", "program": "dft", "known_error": "In our tests on 21 metals, its reflectance near 633 nm missed the measured one by 4 percentage points in the median, but by 19 to 28 in copper, TiN and AuAl₂, and in an earlier test by 38 in VN."}, "notes": ["The spectrum is that of independent particles, without local fields or spin–orbit coupling. The free electrons' damping isn't calculated, but taken as 0.1 eV. The transitions between bands are smeared by 0.1 eV, and their lifetimes, which would smooth peaks and dips, are left out.", "A reflectance is a flat surface's at normal incidence, and the colour is that of its mirror reflection in daylight. They and ε are means over polarisations. The film is free-standing and has that mean ε, and the sunlight is AM1.5G. The sphere is far smaller than the wavelength, and a value for a range is a mean over photon energy. The dip is the lowest clear local minimum from 390 to 750 nm, and its place is only rough.", "r²SCAN puts the filled d bands of Cu too high, so any transitions from them begin too low, in a true metal by some tenths of an eV.", "The lowest plasmon is taken as the first energy at which ε₁ rises through zero with an ε₂ under 2, or under 5 if that zero is sharp. The strongest peak of energy loss can lie far higher. Over 8 eV ε₁ often grazes zero, so the plasmon can be many eV wide, and another zero could have counted. Its energy hasn't been tested against measurement."], "values": {"unscreened_plasma_energy_of_free_electrons_eV": 8.44, "polarisation_of_plasmon_and_onset": "none, as they are those of the mean ε", "lowest_plasmon_eV": 15.29, "interband_onset_eV": null, "reflectance_percent": {"450 nm": 42, "550 nm": 70, "633 nm": 84, "650 nm": 85}, "permittivity_at_633_nm": {"ε1": -14, "ε2": 5.9}, "dip_in_reflectance": {"wavelength_nm": 460, "reflectance_percent": 42}, "interband_ε2": {"0.5 eV": 27, "0.75 eV": 24, "1 eV": 26, "1.25 eV": 14, "1.5 eV": 9.1, "2 eV": 4.7, "3 eV": 10, "5 eV": 7.1}, "plasmonic_quality_−ε1/ε2_at_633_nm": 2.5, "colour_CIELAB": {"L*": 87, "a*": 6, "b*": 25, "C*": 25}, "sunlight_absorbed_by_an_opaque_piece_percent": 22, "daylight_through_a_10_nm_film_percent": 48, "width_of_hyperbolic_range_eV": 0.0, "absorption_of_a_small_sphere_in_water_um2_per_um3": {"400 to 700 nm": 26, "700 to 1350 nm": 1.7}, "mean_interband_ε2_from_800_to_2500_nm": 20}, "structure": {"cell": {"a": 2.972, "c": 5.489}, "sites": [["Cu", "1a", 0, 0, 0], ["Cu", "2h", 0.5, 0.5, 0.2439], ["Al", "1b", 0, 0, 0.5]], "relaxed_in": "r²SCAN", "starting_structure": "a calculated one from the Alexandria database"}, "ground_state": {"method": "r²SCAN", "program": "dft", "energy_above_hull_meV_per_atom": 52, "magnetic_order": "none"}, "notes_on_the_results": {"notes": ["The free electrons' plasma energy is 8.44 eV (8.4 across c and 8.5 along c). With the transitions between bands, the lowest plasmon lies at 15.29 eV, where the mean ε₁ rises through zero and ε₂, with the free electrons' part, is 0.95. By axis, the lowest plasmons are: none under 8 eV across c and 2.51 eV along c.", "Up to 8 eV, the mean ε₂ of the transitions between bands has a local peak of 11 at 3.1 eV. It is already over 1 at 0.3 eV, the lowest energy that is looked at, so no onset is given. A clear window, in which it stays under 1 just above the plasmon, is looked for only where the plasmon lies under 5 eV.", "At 633 nm, by axis, ε is −15 + 7.6i across c and −14 + 2.4i along c. Depending on the polarisation, it reflects 80% across c and 92% along c, a contrast of 12 points.", "Between 0.5 and 5 eV, a small sphere of it in water absorbs with its most prominent peak at 2.35 eV, where its cross-section for each volume is 57 μm² per μm³ and ε is −3.7 + 2.1i for the polarisation that absorbs most. By 5 eV that cross-section has risen further, to 69. The sphere's plasmon needs ε₁ near −3.5 and a small ε₂.", "From 2.52 eV to 3.31 eV, ε₁ is negative for one polarisation and positive for another. But to count as hyperbolic it has to be larger in size than ε₂ in both, and no such range is 0.05 eV wide. Within that stretch it comes nearest at 2.65 eV, where ε is −3.9 + 8.2i across c and 2.5 + 5.3i along c.", "The remaining notes are on the crystal's structure and ground state.", "The crystal lies 52 meV per atom above another structure of this formula, one from the Materials Project in space group Pmmn."]}, "run_times": {"this_property": ["r²SCAN single point with independent-particle optics (4 atoms, 1,210 k-points, 605-point k-mesh for the optics, 48 bands, k·p interpolation between the k-points): 32 s on 4 vCPUs (AMD EPYC)."]}}